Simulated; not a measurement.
{"series": "Fluorite oxides with 1 Ca on cation sites and 1 anion vacancy, in a cell of 32 formula units, as a (001) film at +3% strain", "what_changes": "the host", "about": "These values are gathered from the members' own records, and the series may have further members that aren't given here. A pair of members is compared in the methods that have both. The methods disagree on it if two put it in opposite orders, each by more than any stated margin, and it's otherwise too close to tell if one is within that margin. Signs are counted likewise. A percentage is null where the mean size is within the margin. Agreement between methods doesn't show that they're right.", "quantities": [{"quantity": "the monoclinic (P2₁/c) phase's energy over that of the polar phase in the film's named orientation, in meV per formula unit", "methods_and_checks": ["DFT, from structures that the learned potential PET-MAD proposed. Each semilocal functional has its own relaxations, and any other method is a single point on those of r²SCAN+rVV10. A film is a bulk cell, strained from its own composition's stress-free polar phase. This phase takes its lowest orientation on that plane in r²SCAN+rVV10, while the polar one that it's set against isn't turned. The other methods mostly keep that orientation, which needn't be their lowest. The nearest checks against measurements follow, for r²SCAN+rVV10. The tetragonal phase's energy over the monoclinic's at 0 K, against the heats of that change in hot HfO2 and ZrO2: 28% too high on 2 values (mark 30%); the change is 98% off. This missed our marks. Whether the dopants with which one lab found a high remanent polarisation (Y, La, Sr, Ba, Nd, Sm and Er) favour polar over monoclinic HfO2, at 6.25%, more than those with a low one (Al, Ga, In, Mg, Co and Ni): 42 of 42 pairs go the right way. This met our marks. The order within either group wasn't tested. Which way HfO2's phases move with more Y, Sr, Ba, Mg or Ce, against experiment: 5 of 6 go the right way. This met our marks. The wrong one is Mg's."], "members": [{"member": "Hf0.5Zr0.5O2", "note": "The polar phase isn't kept in r²SCAN.", "r²SCAN+rVV10": -97.2, "PBEsol": -112.4, "LDA": -104.9, "HSE06": -120.3}, {"member": "HfO2", "note": "The polar phase isn't kept in r²SCAN.", "r²SCAN+rVV10": -105.0, "PBEsol": -118.7, "LDA": -112.6, "HSE06": -119.1}, {"member": "ZrO2", "note": "The polar phase isn't kept in r²SCAN.", "r²SCAN+rVV10": -91.1, "PBEsol": -108.0, "LDA": -100.0, "HSE06": -121.2}], "agreement": {"margin": 2.0, "all methods": {"on_each_member's_sign": {"agree": 3, "disagree": 0}, "on_each_pair's_order": {"agree": 0, "disagree": 1, "too_close_to_tell": 2}}, "PBEsol against r²SCAN+rVV10": {"on_each_member's_sign": {"agree": 3, "disagree": 0}, "on_each_pair's_order": {"agree": 3, "disagree": 0}, "mean_difference": -15.3, "mean_absolute_difference_as_percent_of_the_mean_size": 15.6, "mean_absolute_difference_in_changes_between_members_as_percent_of_their_mean_size": 23.0}, "LDA against r²SCAN+rVV10": {"on_each_member's_sign": {"agree": 3, "disagree": 0}, "on_each_pair's_order": {"agree": 3, "disagree": 0}, "mean_difference": -8.07, "mean_absolute_difference_as_percent_of_the_mean_size": 8.3, "mean_absolute_difference_in_changes_between_members_as_percent_of_their_mean_size": 9.4}, "HSE06 against r²SCAN+rVV10": {"on_each_member's_sign": {"agree": 3, "disagree": 0}, "on_each_pair's_order": {"agree": 0, "disagree": 1, "too_close_to_tell": 2}, "mean_difference": -22.4, "mean_absolute_difference_as_percent_of_the_mean_size": 22.9, "mean_absolute_difference_in_changes_between_members_as_percent_of_their_mean_size": 115.1}}}, {"quantity": "the best-oriented polar phase's energy over that of the polar phase in the film's named orientation, in meV per formula unit", "methods_and_checks": ["DFT, from structures that the learned potential PET-MAD proposed. Each semilocal functional has its own relaxations, and any other method is a single point on those of r²SCAN+rVV10. A film is a bulk cell, strained from its own composition's stress-free polar phase. This phase takes its lowest orientation on that plane in r²SCAN+rVV10, while the polar one that it's set against isn't turned. The other methods mostly keep that orientation, which needn't be their lowest. The nearest checks against measurements follow, for r²SCAN+rVV10. The tetragonal phase's energy over the monoclinic's at 0 K, against the heats of that change in hot HfO2 and ZrO2: 28% too high on 2 values (mark 30%); the change is 98% off. This missed our marks. Whether the dopants with which one lab found a high remanent polarisation (Y, La, Sr, Ba, Nd, Sm and Er) favour polar over monoclinic HfO2, at 6.25%, more than those with a low one (Al, Ga, In, Mg, Co and Ni): 42 of 42 pairs go the right way. This met our marks. The order within either group wasn't tested. Which way HfO2's phases move with more Y, Sr, Ba, Mg or Ce, against experiment: 5 of 6 go the right way. This met our marks. The wrong one is Mg's."], "members": [{"member": "Hf0.5Zr0.5O2", "note": "The polar phase isn't kept in r²SCAN.", "r²SCAN+rVV10": -26.0, "PBEsol": -24.0, "LDA": -24.3, "HSE06": -24.9}, {"member": "HfO2", "note": "The polar phase isn't kept in r²SCAN.", "r²SCAN+rVV10": -27.7, "PBEsol": -25.3, "LDA": -25.8, "HSE06": -23.2}, {"member": "ZrO2", "note": "The polar phase isn't kept in r²SCAN.", "r²SCAN+rVV10": -24.4, "PBEsol": -22.7, "LDA": -23.1, "HSE06": -25.0}], "agreement": {"margin": 2.0, "all methods": {"on_each_member's_sign": {"agree": 3, "disagree": 0}, "on_each_pair's_order": {"agree": 0, "disagree": 0, "too_close_to_tell": 3}}, "PBEsol against r²SCAN+rVV10": {"on_each_member's_sign": {"agree": 3, "disagree": 0}, "on_each_pair's_order": {"agree": 1, "disagree": 0, "too_close_to_tell": 2}, "mean_difference": 2.03, "mean_absolute_difference_as_percent_of_the_mean_size": 7.8, "mean_absolute_difference_in_changes_between_members_as_percent_of_their_mean_size": 21.2}, "LDA against r²SCAN+rVV10": {"on_each_member's_sign": {"agree": 3, "disagree": 0}, "on_each_pair's_order": {"agree": 1, "disagree": 0, "too_close_to_tell": 2}, "mean_difference": 1.63, "mean_absolute_difference_as_percent_of_the_mean_size": 6.3, "mean_absolute_difference_in_changes_between_members_as_percent_of_their_mean_size": 18.2}, "HSE06 against r²SCAN+rVV10": {"on_each_member's_sign": {"agree": 3, "disagree": 0}, "on_each_pair's_order": {"agree": 0, "disagree": 0, "too_close_to_tell": 3}, "mean_difference": 1.67, "mean_absolute_difference_as_percent_of_the_mean_size": 7.9, "mean_absolute_difference_in_changes_between_members_as_percent_of_their_mean_size": 154.5}}}, {"quantity": "the polar phase's gap, in eV", "methods_and_checks": ["DFT, from structures that the learned potential PET-MAD proposed. Each semilocal functional has its own relaxations, and any other method is a single point on those of r²SCAN+rVV10. A film is a bulk cell, strained from its own composition's stress-free polar phase. The gap counts a defect's level. The nearest checks against measurements follow. The HSE06 gap, against a film of Hf0.5Zr0.5O2: 6% too high on 1 value (mark 10%). This met our marks."], "members": [{"member": "Hf0.5Zr0.5O2", "note": "The polar phase isn't kept in r²SCAN.", "r²SCAN+rVV10": 3.87, "PBEsol": 3.51, "LDA": 3.39, "HSE06": 5.02}, {"member": "HfO2", "note": "The polar phase isn't kept in r²SCAN.", "r²SCAN+rVV10": 3.97, "PBEsol": 3.6, "LDA": 3.47, "HSE06": 5.14}, {"member": "ZrO2", "note": "The polar phase isn't kept in r²SCAN.", "r²SCAN+rVV10": 3.85, "PBEsol": 3.48, "LDA": 3.37, "HSE06": 4.99}], "agreement": {"margin": 0.03, "all methods": {"on_each_member's_sign": {"agree": 3, "disagree": 0}, "on_each_pair's_order": {"agree": 2, "disagree": 0, "too_close_to_tell": 1}}, "PBEsol against r²SCAN+rVV10": {"on_each_member's_sign": {"agree": 3, "disagree": 0}, "on_each_pair's_order": {"agree": 2, "disagree": 0, "too_close_to_tell": 1}, "mean_difference": -0.367, "mean_absolute_difference_as_percent_of_the_mean_size": 9.4, "mean_absolute_difference_in_changes_between_members_as_percent_of_their_mean_size": 8.3}, "LDA against r²SCAN+rVV10": {"on_each_member's_sign": {"agree": 3, "disagree": 0}, "on_each_pair's_order": {"agree": 2, "disagree": 0, "too_close_to_tell": 1}, "mean_difference": -0.487, "mean_absolute_difference_as_percent_of_the_mean_size": 12.5, "mean_absolute_difference_in_changes_between_members_as_percent_of_their_mean_size": 16.7}, "HSE06 against r²SCAN+rVV10": {"on_each_member's_sign": {"agree": 3, "disagree": 0}, "on_each_pair's_order": {"agree": 2, "disagree": 0, "too_close_to_tell": 1}, "mean_difference": 1.15, "mean_absolute_difference_as_percent_of_the_mean_size": 29.6, "mean_absolute_difference_in_changes_between_members_as_percent_of_their_mean_size": 25.0}}}, {"quantity": "the barrier to uniform reversal across the cation planes, in meV per formula unit", "methods_and_checks": ["DFT, from structures that the learned potential PET-MAD proposed. Each semilocal functional has its own relaxations, and any other method is a single point on those of r²SCAN+rVV10. A film is a bulk cell, strained from its own composition's stress-free polar phase. A barrier is its top over the starting state, so it leaves out the larger climb from any lower structure on the way. Barriers have no measured values. The nearest checks against measurements follow, for r²SCAN+rVV10. The steepest slope of a uniform reversal's energy against its polarisation, on the route where it's least, against the coercive fields along c of (111) HfO2 films with Ce, Y or Zr: 7.7 times as large on 5 values (mark 50%). This missed our marks. Films switch by nuclei and moving walls."], "members": [{"member": "Hf0.5Zr0.5O2", "note": "The polar phase isn't kept in r²SCAN.", "r²SCAN+rVV10": 157.4, "PBEsol": 157.4, "LDA": 141.0, "HSE06": 197.9}, {"member": "HfO2", "note": "The polar phase isn't kept in r²SCAN.", "r²SCAN+rVV10": 170.7, "PBEsol": 170.6, "LDA": 154.2, "HSE06": 209.4}, {"member": "ZrO2", "note": "The polar phase isn't kept in r²SCAN.", "r²SCAN+rVV10": 143.4, "PBEsol": 144.5, "LDA": 126.8, "HSE06": 188.6}], "agreement": {"margin": 2.0, "all methods": {"on_each_member's_sign": {"agree": 3, "disagree": 0}, "on_each_pair's_order": {"agree": 3, "disagree": 0}}, "PBEsol against r²SCAN+rVV10": {"on_each_member's_sign": {"agree": 3, "disagree": 0}, "on_each_pair's_order": {"agree": 3, "disagree": 0}, "mean_difference": 0.333, "mean_absolute_difference_as_percent_of_the_mean_size": 0.3, "mean_absolute_difference_in_changes_between_members_as_percent_of_their_mean_size": 4.4}, "LDA against r²SCAN+rVV10": {"on_each_member's_sign": {"agree": 3, "disagree": 0}, "on_each_pair's_order": {"agree": 3, "disagree": 0}, "mean_difference": -16.5, "mean_absolute_difference_as_percent_of_the_mean_size": 10.5, "mean_absolute_difference_in_changes_between_members_as_percent_of_their_mean_size": 0.7}, "HSE06 against r²SCAN+rVV10": {"on_each_member's_sign": {"agree": 3, "disagree": 0}, "on_each_pair's_order": {"agree": 3, "disagree": 0}, "mean_difference": 41.5, "mean_absolute_difference_as_percent_of_the_mean_size": 26.4, "mean_absolute_difference_in_changes_between_members_as_percent_of_their_mean_size": 23.8}}}, {"quantity": "the barrier on the lowest free path found, in meV per formula unit", "methods_and_checks": ["DFT, from structures that the learned potential PET-MAD proposed. Each semilocal functional has its own relaxations, and any other method is a single point on those of r²SCAN+rVV10. A film is a bulk cell, strained from its own composition's stress-free polar phase. A barrier is its top over the starting state, so it leaves out the larger climb from any lower structure on the way. On a free path the rows of atoms needn't reverse in step, so its barrier depends on the cell's size. The main method is r²SCAN+rVV10. The other methods have only the saddle that is highest in the main one. Barriers have no measured values. The nearest checks against measurements follow, for r²SCAN+rVV10. The steepest slope of a uniform reversal's energy against its polarisation, on the route where it's least, against the coercive fields along c of (111) HfO2 films with Ce, Y or Zr: 7.7 times as large on 5 values (mark 50%). This missed our marks. Films switch by nuclei and moving walls."], "members": [{"member": "Hf0.5Zr0.5O2", "note": "The polar phase isn't kept in r²SCAN. Its rows are in step at its top. Its own record lists a doubt. In PBEsol no saddle was found near the free path's top, so it has no value there. In PET-MAD the free path passes through a structure 99 meV per formula unit below both polar states. The barrier that is given counts from the start, and the climb out of that structure is larger. The structure found as the free path's top lies no higher than an end of its path in HSE06 (0.7 meV per formula unit), so it's no top there, and isn't given as a barrier.", "r²SCAN+rVV10": 5.3, "LDA": 11.1}, {"member": "HfO2", "note": "No value, for a reason that its own record gives."}, {"member": "ZrO2", "note": "The polar phase isn't kept in r²SCAN. Its rows are in step at its top. Its own record lists a doubt. In PET-MAD the free path passes through a structure 87 meV per formula unit below both polar states. The barrier that is given counts from the start, and the climb out of that structure is larger. The structure found as the free path's top lies no higher than an end of its path in HSE06 (1.0 meV per formula unit), so it's no top there, and isn't given as a barrier.", "r²SCAN+rVV10": 7.6, "PBEsol": 7.2, "LDA": 13.1}], "agreement": {"margin": 2.0, "all methods": {"on_each_member's_sign": {"agree": 2, "disagree": 0}, "on_each_pair's_order": {"agree": 0, "disagree": 0, "too_close_to_tell": 1}}, "LDA against r²SCAN+rVV10": {"on_each_member's_sign": {"agree": 2, "disagree": 0}, "on_each_pair's_order": {"agree": 0, "disagree": 0, "too_close_to_tell": 1}, "mean_difference": 5.65, "mean_absolute_difference_as_percent_of_the_mean_size": 87.6, "mean_absolute_difference_in_changes_between_members_as_percent_of_their_mean_size": 13.0}}}, {"quantity": "the polarisation that reverses by the tetragonal structure, in μC/cm²", "methods_and_checks": ["DFT, from structures that the learned potential PET-MAD proposed. Each semilocal functional has its own relaxations, and any other method is a single point on those of r²SCAN+rVV10. A film is a bulk cell, strained from its own composition's stress-free polar phase. The nearest checks against measurements follow, for r²SCAN+rVV10. The polarisation by the tetragonal route, against spontaneous ones inferred from Y-doped HfO2 films: 12% off on 3 values (mark 20%). This met our marks. That polarisation, against √3 times the remanent one of (111) HfO2 films with Ce, Y or Zr: 2.1 times as large on 5 values (mark 20%); the changes are 46% off; 2 of 2 go the right way. This missed our marks. A remanent value counts only the part of a film that is polar and switches."], "members": [{"member": "Hf0.5Zr0.5O2", "note": "The polar phase isn't kept in r²SCAN.", "r²SCAN+rVV10": 37.0, "PBEsol": 37.9, "LDA": 42.6}, {"member": "HfO2", "note": "The polar phase isn't kept in r²SCAN.", "r²SCAN+rVV10": 37.6, "PBEsol": 38.0, "LDA": 42.9}, {"member": "ZrO2", "note": "The polar phase isn't kept in r²SCAN.", "r²SCAN+rVV10": 36.2, "PBEsol": 37.4, "LDA": 42.1}], "agreement": {"margin": 0.3, "all methods": {"on_each_member's_sign": {"agree": 3, "disagree": 0}, "on_each_pair's_order": {"agree": 2, "disagree": 0, "too_close_to_tell": 1}}, "PBEsol against r²SCAN+rVV10": {"on_each_member's_sign": {"agree": 3, "disagree": 0}, "on_each_pair's_order": {"agree": 2, "disagree": 0, "too_close_to_tell": 1}, "mean_difference": 0.833, "mean_absolute_difference_as_percent_of_the_mean_size": 2.3, "mean_absolute_difference_in_changes_between_members_as_percent_of_their_mean_size": 57.1}, "LDA against r²SCAN+rVV10": {"on_each_member's_sign": {"agree": 3, "disagree": 0}, "on_each_pair's_order": {"agree": 2, "disagree": 0, "too_close_to_tell": 1}, "mean_difference": 5.6, "mean_absolute_difference_as_percent_of_the_mean_size": 15.2, "mean_absolute_difference_in_changes_between_members_as_percent_of_their_mean_size": 42.9}}}, {"quantity": "the polarisation that reverses across the cation planes, in μC/cm²", "methods_and_checks": ["DFT, from structures that the learned potential PET-MAD proposed. Each semilocal functional has its own relaxations, and any other method is a single point on those of r²SCAN+rVV10. A film is a bulk cell, strained from its own composition's stress-free polar phase. The nearest checks against measurements follow, for r²SCAN+rVV10. The polarisation by the tetragonal route, against spontaneous ones inferred from Y-doped HfO2 films: 12% off on 3 values (mark 20%). This met our marks. That polarisation, against √3 times the remanent one of (111) HfO2 films with Ce, Y or Zr: 2.1 times as large on 5 values (mark 20%); the changes are 46% off; 2 of 2 go the right way. This missed our marks. A remanent value counts only the part of a film that is polar and switches."], "members": [{"member": "Hf0.5Zr0.5O2", "note": "The polar phase isn't kept in r²SCAN.", "r²SCAN+rVV10": 71.4, "PBEsol": 71.0, "LDA": 68.1}, {"member": "HfO2", "note": "The polar phase isn't kept in r²SCAN.", "r²SCAN+rVV10": 72.1, "PBEsol": 71.9, "LDA": 68.8}, {"member": "ZrO2", "note": "The polar phase isn't kept in r²SCAN.", "r²SCAN+rVV10": 71.4, "PBEsol": 71.0, "LDA": 67.8}], "agreement": {"margin": 0.3, "all methods": {"on_each_member's_sign": {"agree": 3, "disagree": 0}, "on_each_pair's_order": {"agree": 2, "disagree": 0, "too_close_to_tell": 1}}, "PBEsol against r²SCAN+rVV10": {"on_each_member's_sign": {"agree": 3, "disagree": 0}, "on_each_pair's_order": {"agree": 2, "disagree": 0, "too_close_to_tell": 1}, "mean_difference": -0.333, "mean_absolute_difference_as_percent_of_the_mean_size": 0.5, "mean_absolute_difference_in_changes_between_members_as_percent_of_their_mean_size": 28.6}, "LDA against r²SCAN+rVV10": {"on_each_member's_sign": {"agree": 3, "disagree": 0}, "on_each_pair's_order": {"agree": 2, "disagree": 0, "too_close_to_tell": 1}, "mean_difference": -3.4, "mean_absolute_difference_as_percent_of_the_mean_size": 4.7, "mean_absolute_difference_in_changes_between_members_as_percent_of_their_mean_size": 42.9}}}]}